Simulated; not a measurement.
{"series": "Core levels after adsorption of CF2 on hydroxylated crystalline oxides", "what_changes": "the oxide", "about": "These values are gathered from the members' own records, and the series may have further members that aren't given here. A pair of members is compared in the methods that have both. The methods disagree on it if two put it in opposite orders, each by more than any stated margin, and it's otherwise too close to tell if one is within that margin. Signs are counted likewise. A percentage is null where the mean size is within the margin. Agreement between methods doesn't show that they're right.", "quantities": [{"quantity": "C 1s binding energy from the clean face's vacuum level, in eV", "methods_and_checks": ["Plane-wave PAW DFT in VASP 6.6.1, as the difference of total energies with and without a core hole, corrected on a surface for the hole's periodic images. Each functional takes the same structure, which r²SCAN+rVV10 in our DFT code relaxed, mostly from a learned potential's proposal. Each element's binding energies are tied to one measured line, so the functionals' agreement on their size shows little, and it's their changes between members that test them. The runs have a frozen core, and on our test molecules r²SCAN's 2p shifts of Al, Si, P and S were on average 6 to 7% larger than all-electron PySCF's, by up to 0.6 eV, and some metals' were off by as large a share or more. A small shift whose initial- and final-state parts nearly cancel can be off by a larger one. A member with unlike atoms of an element gives the sort that its note names. Unless the quantity names an element, that atom can be of another element from one member to the next, as the one that binds comes first. Outside metals each face has its own zero, its vacuum level, so a change of binding energy between faces includes that of their potentials, and spectra wouldn't show it as it stands. Members can differ in their site and coverage, and their own records have the known errors."], "members": [{"member": "hydroxylated MgO(111), with 13.1 bridging OH per nm²", "note": "1s of C in CF2, bonded to 2 F, and to O of the surface; its sort is unchecked against measurements", "r²SCAN": 291.51, "HSE06": 291.7, "PBEsol": 291.55}, {"member": "hydroxylated α-Al₂O₃(0001), with 15.3 bridging OH per nm²", "note": "1s of C in CF2, bonded to 2 F, and to O of the surface; its sort is unchecked against measurements", "r²SCAN": 293.1, "HSE06": 293.33, "PBEsol": 293.08}, {"member": "hydroxylated monoclinic HfO₂(-111), with 2.3 terminal OH and 2.3 bridging OH per nm²", "note": "1s of C in CF2, bonded to 2 F, and to O and Hf of the surface; its sort is unchecked against measurements", "r²SCAN": 293.76, "HSE06": 293.98, "PBEsol": 293.74}], "agreement": {"margin": 0.1, "all methods": {"on_each_member's_sign": {"agree": 3, "disagree": 0}, "on_each_pair's_order": {"agree": 3, "disagree": 0}}, "HSE06 against r²SCAN": {"on_each_member's_sign": {"agree": 3, "disagree": 0}, "on_each_pair's_order": {"agree": 3, "disagree": 0}, "mean_difference": 0.213, "mean_absolute_difference_as_percent_of_the_mean_size": 0.1, "mean_absolute_difference_in_changes_between_members_as_percent_of_their_mean_size": 1.8}, "PBEsol against r²SCAN": {"on_each_member's_sign": {"agree": 3, "disagree": 0}, "on_each_pair's_order": {"agree": 3, "disagree": 0}, "mean_difference": 0.0, "mean_absolute_difference_as_percent_of_the_mean_size": 0.0, "mean_absolute_difference_in_changes_between_members_as_percent_of_their_mean_size": 2.7}}}, {"quantity": "shift from free CF2's C bonded to 2 F, in eV", "methods_and_checks": ["Plane-wave PAW DFT in VASP 6.6.1, as the difference of total energies with and without a core hole, corrected on a surface for the hole's periodic images. Each functional takes the same structure, which r²SCAN+rVV10 in our DFT code relaxed, mostly from a learned potential's proposal. Each element's binding energies are tied to one measured line, so the functionals' agreement on their size shows little, and it's their changes between members that test them. The runs have a frozen core, and on our test molecules r²SCAN's 2p shifts of Al, Si, P and S were on average 6 to 7% larger than all-electron PySCF's, by up to 0.6 eV, and some metals' were off by as large a share or more. A small shift whose initial- and final-state parts nearly cancel can be off by a larger one. A member with unlike atoms of an element gives the sort that its note names. Unless the quantity names an element, that atom can be of another element from one member to the next, as the one that binds comes first. Outside metals each face has its own zero, its vacuum level, so a change of binding energy between faces includes that of their potentials, and spectra wouldn't show it as it stands. Members can differ in their site and coverage, and their own records have the known errors."], "members": [{"member": "hydroxylated MgO(111), with 13.1 bridging OH per nm²", "note": "1s of C in CF2, bonded to 2 F, and to O of the surface; counted from free CF2's C bonded to 2 F; its sort is unchecked against measurements", "r²SCAN": -6.69, "HSE06": -6.87, "PBEsol": -6.57}, {"member": "hydroxylated α-Al₂O₃(0001), with 15.3 bridging OH per nm²", "note": "1s of C in CF2, bonded to 2 F, and to O of the surface; counted from free CF2's C bonded to 2 F; its sort is unchecked against measurements", "r²SCAN": -5.1, "HSE06": -5.24, "PBEsol": -5.03}, {"member": "hydroxylated monoclinic HfO₂(-111), with 2.3 terminal OH and 2.3 bridging OH per nm²", "note": "1s of C in CF2, bonded to 2 F, and to O and Hf of the surface; counted from free CF2's C bonded to 2 F; its sort is unchecked against measurements", "r²SCAN": -4.43, "HSE06": -4.58, "PBEsol": -4.38}], "agreement": {"margin": 0.1, "all methods": {"on_each_member's_sign": {"agree": 3, "disagree": 0}, "on_each_pair's_order": {"agree": 3, "disagree": 0}}, "HSE06 against r²SCAN": {"on_each_member's_sign": {"agree": 3, "disagree": 0}, "on_each_pair's_order": {"agree": 3, "disagree": 0}, "mean_difference": -0.157, "mean_absolute_difference_as_percent_of_the_mean_size": 2.9, "mean_absolute_difference_in_changes_between_members_as_percent_of_their_mean_size": 1.8}, "PBEsol against r²SCAN": {"on_each_member's_sign": {"agree": 3, "disagree": 0}, "on_each_pair's_order": {"agree": 3, "disagree": 0}, "mean_difference": 0.08, "mean_absolute_difference_as_percent_of_the_mean_size": 1.5, "mean_absolute_difference_in_changes_between_members_as_percent_of_their_mean_size": 3.1}}}, {"quantity": "F 1s binding energy from the clean face's vacuum level, in eV", "methods_and_checks": ["Plane-wave PAW DFT in VASP 6.6.1, as the difference of total energies with and without a core hole, corrected on a surface for the hole's periodic images. Each functional takes the same structure, which r²SCAN+rVV10 in our DFT code relaxed, mostly from a learned potential's proposal. Each element's binding energies are tied to one measured line, so the functionals' agreement on their size shows little, and it's their changes between members that test them. The runs have a frozen core, and on our test molecules r²SCAN's 2p shifts of Al, Si, P and S were on average 6 to 7% larger than all-electron PySCF's, by up to 0.6 eV, and some metals' were off by as large a share or more. A small shift whose initial- and final-state parts nearly cancel can be off by a larger one. A member with unlike atoms of an element gives the sort that its note names. Unless the quantity names an element, that atom can be of another element from one member to the next, as the one that binds comes first. Outside metals each face has its own zero, its vacuum level, so a change of binding energy between faces includes that of their potentials, and spectra wouldn't show it as it stands. Members can differ in their site and coverage, and their own records have the known errors."], "members": [{"member": "hydroxylated MgO(111), with 13.1 bridging OH per nm²", "note": "1s of F in CF2, bonded to C; its sort is unchecked against measurements", "r²SCAN": 688.91, "HSE06": 688.81, "PBEsol": 689.0}, {"member": "hydroxylated α-Al₂O₃(0001), with 15.3 bridging OH per nm²", "note": "1s of F in CF2, bonded to C; its sort is unchecked against measurements", "r²SCAN": 690.62, "HSE06": 690.54, "PBEsol": 690.66}, {"member": "hydroxylated monoclinic HfO₂(-111), with 2.3 terminal OH and 2.3 bridging OH per nm²", "note": "1s of F in CF2, bonded to C, and to Hf of the surface; its sort is unchecked against measurements", "r²SCAN": 690.9, "HSE06": 690.86, "PBEsol": 690.93}], "agreement": {"margin": 0.1, "all methods": {"on_each_member's_sign": {"agree": 3, "disagree": 0}, "on_each_pair's_order": {"agree": 3, "disagree": 0}}, "HSE06 against r²SCAN": {"on_each_member's_sign": {"agree": 3, "disagree": 0}, "on_each_pair's_order": {"agree": 3, "disagree": 0}, "mean_difference": -0.0733, "mean_absolute_difference_as_percent_of_the_mean_size": 0.0, "mean_absolute_difference_in_changes_between_members_as_percent_of_their_mean_size": 3.0}, "PBEsol against r²SCAN": {"on_each_member's_sign": {"agree": 3, "disagree": 0}, "on_each_pair's_order": {"agree": 3, "disagree": 0}, "mean_difference": 0.0533, "mean_absolute_difference_as_percent_of_the_mean_size": 0.0, "mean_absolute_difference_in_changes_between_members_as_percent_of_their_mean_size": 3.0}}}, {"quantity": "shift from free CF2's F bonded to C, in eV", "methods_and_checks": ["Plane-wave PAW DFT in VASP 6.6.1, as the difference of total energies with and without a core hole, corrected on a surface for the hole's periodic images. Each functional takes the same structure, which r²SCAN+rVV10 in our DFT code relaxed, mostly from a learned potential's proposal. Each element's binding energies are tied to one measured line, so the functionals' agreement on their size shows little, and it's their changes between members that test them. The runs have a frozen core, and on our test molecules r²SCAN's 2p shifts of Al, Si, P and S were on average 6 to 7% larger than all-electron PySCF's, by up to 0.6 eV, and some metals' were off by as large a share or more. A small shift whose initial- and final-state parts nearly cancel can be off by a larger one. A member with unlike atoms of an element gives the sort that its note names. Unless the quantity names an element, that atom can be of another element from one member to the next, as the one that binds comes first. Outside metals each face has its own zero, its vacuum level, so a change of binding energy between faces includes that of their potentials, and spectra wouldn't show it as it stands. Members can differ in their site and coverage, and their own records have the known errors."], "members": [{"member": "hydroxylated MgO(111), with 13.1 bridging OH per nm²", "note": "1s of F in CF2, bonded to C; counted from free CF2's F bonded to C; its sort is unchecked against measurements", "r²SCAN": -6.58, "HSE06": -6.65, "PBEsol": -6.53}, {"member": "hydroxylated α-Al₂O₃(0001), with 15.3 bridging OH per nm²", "note": "1s of F in CF2, bonded to C; counted from free CF2's F bonded to C; its sort is unchecked against measurements", "r²SCAN": -4.87, "HSE06": -4.93, "PBEsol": -4.87}, {"member": "hydroxylated monoclinic HfO₂(-111), with 2.3 terminal OH and 2.3 bridging OH per nm²", "note": "1s of F in CF2, bonded to C, and to Hf of the surface; counted from free CF2's F bonded to C; its sort is unchecked against measurements", "r²SCAN": -4.59, "HSE06": -4.6, "PBEsol": -4.6}], "agreement": {"margin": 0.1, "all methods": {"on_each_member's_sign": {"agree": 3, "disagree": 0}, "on_each_pair's_order": {"agree": 3, "disagree": 0}}, "HSE06 against r²SCAN": {"on_each_member's_sign": {"agree": 3, "disagree": 0}, "on_each_pair's_order": {"agree": 3, "disagree": 0}, "mean_difference": -0.0467, "mean_absolute_difference_as_percent_of_the_mean_size": 0.9, "mean_absolute_difference_in_changes_between_members_as_percent_of_their_mean_size": 3.0}, "PBEsol against r²SCAN": {"on_each_member's_sign": {"agree": 3, "disagree": 0}, "on_each_pair's_order": {"agree": 3, "disagree": 0}, "mean_difference": 0.0133, "mean_absolute_difference_as_percent_of_the_mean_size": 0.4, "mean_absolute_difference_in_changes_between_members_as_percent_of_their_mean_size": 3.0}}}, {"quantity": "shift from the substrate's own line, of a surface atom that the species has changed, in eV", "methods_and_checks": ["Plane-wave PAW DFT in VASP 6.6.1, as the difference of total energies with and without a core hole, corrected on a surface for the hole's periodic images. Each functional takes the same structure, which r²SCAN+rVV10 in our DFT code relaxed, mostly from a learned potential's proposal. Each element's binding energies are tied to one measured line, so the functionals' agreement on their size shows little, and it's their changes between members that test them. The runs have a frozen core, and on our test molecules r²SCAN's 2p shifts of Al, Si, P and S were on average 6 to 7% larger than all-electron PySCF's, by up to 0.6 eV, and some metals' were off by as large a share or more. A small shift whose initial- and final-state parts nearly cancel can be off by a larger one. A member with unlike atoms of an element gives the sort that its note names. Unless the quantity names an element, that atom can be of another element from one member to the next, as the one that binds comes first. Outside metals each face has its own zero, its vacuum level, so a change of binding energy between faces includes that of their potentials, and spectra wouldn't show it as it stands. Members can differ in their site and coverage, and their own records have the known errors."], "members": [{"member": "hydroxylated MgO(111), with 13.1 bridging OH per nm²", "note": "1s of surface O bonded to H and 3 Mg, and to C of the species; its sort is unchecked against measurements", "r²SCAN": 3.8, "HSE06": 3.87, "PBEsol": 3.66}, {"member": "hydroxylated α-Al₂O₃(0001), with 15.3 bridging OH per nm²", "note": "1s of surface O bonded to H and 2 Al, and to C of the species; its sort is unchecked against measurements", "r²SCAN": 2.93, "HSE06": 2.97, "PBEsol": 2.84}, {"member": "hydroxylated monoclinic HfO₂(-111), with 2.3 terminal OH and 2.3 bridging OH per nm²", "note": "4f7/2 of surface Hf bonded to 5 O, and to C of the species; its sort is unchecked against measurements", "r²SCAN": -0.05, "HSE06": -0.04, "PBEsol": -0.04}], "agreement": {"margin": 0.1, "all methods": {"on_each_member's_sign": {"agree": 2, "disagree": 0, "too_close_to_tell": 1}, "on_each_pair's_order": {"agree": 3, "disagree": 0}}, "HSE06 against r²SCAN": {"on_each_member's_sign": {"agree": 2, "disagree": 0, "too_close_to_tell": 1}, "on_each_pair's_order": {"agree": 3, "disagree": 0}, "mean_difference": 0.04, "mean_absolute_difference_as_percent_of_the_mean_size": 1.8, "mean_absolute_difference_in_changes_between_members_as_percent_of_their_mean_size": 1.6}, "PBEsol against r²SCAN": {"on_each_member's_sign": {"agree": 2, "disagree": 0, "too_close_to_tell": 1}, "on_each_pair's_order": {"agree": 3, "disagree": 0}, "mean_difference": -0.0733, "mean_absolute_difference_as_percent_of_the_mean_size": 3.5, "mean_absolute_difference_in_changes_between_members_as_percent_of_their_mean_size": 3.9}}}]}